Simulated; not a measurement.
{"formula": "ZnS", "space_group": "P3m1", "property": "surface energy and band edges", "of": {"face": "(1 1 -2 1)", "terminations": ["ZnS, with ZnS at 0.19 Å beneath it as cut", "ZnS, with ZnS at 0.19 Å beneath it as cut"], "pattern": "2 of 2 that end so"}, "method": {"name": "r²SCAN on a slab", "program": "dft"}, "notes": ["The cut breaks 10.2 Zn–S (2.33 to 2.34 Å) bonds per nm², for the two new faces together.", "The slab's two sides end in the same planes, but their atoms may lie differently, so its energy and stress are their means, and any pair of numbers has one for each.", "The slab is bare and stoichiometric. A learned potential (PET-OMat) chose its cut.", "The remaining notes are on the crystal's structure and ground state.", "The gap in r²SCAN is typically 20 to 30% too narrow, by our tests."], "caution": "Some of these results are doubtful; see the notes after them.", "structure": {"cell": {"a": 3.81, "c": 31.133}, "sites": [["Zn", "1a", 0, 0, 0], ["Zn", "1a", 0, 0, 0.2002], ["Zn", "1a", 0, 0, 0.4004], ["Zn", "1a", 0, 0, 0.7002], ["Zn", "1b", "1/3", "2/3", 0.1001], ["Zn", "1b", "1/3", "2/3", 0.5003], ["Zn", "1b", "1/3", "2/3", 0.8001], ["Zn", "1c", "2/3", "1/3", 0.3003], ["Zn", "1c", "2/3", "1/3", 0.6002], ["Zn", "1c", "2/3", "1/3", 0.9001], ["S", "1a", 0, 0, 0.0749], ["S", "1a", 0, 0, 0.2751], ["S", "1a", 0, 0, 0.4753], ["S", "1a", 0, 0, 0.7751], ["S", "1b", "1/3", "2/3", 0.1752], ["S", "1b", "1/3", "2/3", 0.5752], ["S", "1b", "1/3", "2/3", 0.8751], ["S", "1c", "2/3", "1/3", 0.3753], ["S", "1c", "2/3", "1/3", 0.6752], ["S", "1c", "2/3", "1/3", 0.975]], "relaxed_in": "r²SCAN", "starting_structure": "a calculated one from the Materials Project", "slab": {"atoms": 180, "thickness_A": 17.1, "surface_cell": {"a": 6.6, "b": 31.36, "gamma": 84.0}}}, "values": {"mean_surface_energy_J_per_m2": null, "ionisation_energy_eV": null, "electron_affinity_eV": null}, "ground_state": {"method": "r²SCAN", "program": "dft", "energy_above_hull_meV_per_atom": 0, "magnetic_order": "none"}, "notes_on_the_results": {"notes": ["As cut, the slab has an electric field inside, from a polar cut or from charge that passes between its sides, and it wasn't relaxed. Another termination of this face needn't have one. Such a field tilts a slab's levels, and makes its energy depend on its thickness. So its figures are unreliable, and none is given as a value."], "on_the_method": {"known_error": "None applies, since it gives no value."}}, "run_times": {"this_property": ["The learned potential PET-OMat, first guess at the structure, which DFT may not use (20 atoms): 9 s on 4 vCPUs (AMD EPYC).", "The learned potential PET-OMat, screening and relaxations of candidate slabs, 6 runs: from 77 s (at most 128 atoms, 1 face) to 4.7 min (at most 200 atoms, 3 faces) on 16 vCPUs (AMD EPYC), summing to 13 min.", "r²SCAN relaxation in a fixed cell, 2 runs (3 k-points, cell with vacuum): 54 s (120 atoms, 3 steps) and 2.0 min (180 atoms, 4 steps) on 16 vCPUs (AMD EPYC).", "r²SCAN single point, 23 runs: from 11 s (20 atoms, 52 k-points) to 21 min (180 atoms, 18 k-points, cell with vacuum) on 16 vCPUs (AMD EPYC), summing to 2.7 h.", "r²SCAN single point, 3 runs (20 atoms): from 23 s to 37 s (both of those: 52 k-points) on 4 vCPUs (AMD EPYC), summing to 89 s.", "r²SCAN single point with band energies (180 atoms, 4 k-points, bands at 11 k-points, cell with vacuum): 8.1 min on 16 vCPUs (AMD EPYC).", "r²SCAN single point with band energies (20 atoms, 36 k-points, bands at 1 k-point): 11 s on 4 vCPUs (AMD EPYC).", "HSE06 single point (20 atoms, 36 k-points): 28 s on 16 vCPUs (AMD EPYC).", "HSE06 single point (120 atoms, 2 k-points, cell with vacuum): 5.0 min on 16 vCPUs (AMD EPYC).", "Together these used 51 vCPU-hours.", "These runs were for 8 cuts of its faces together."]}}